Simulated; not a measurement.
{"material": "amorphous Lu₀.₉Hf₀.₁O₀.₉₄N₀.₄ on 4H-SiC", "family": "amorphous insulators on GaN and silicon carbide", "design": {"channel": "4H-SiC", "host": "Lu", "guest": "Hf", "share": 0.1, "nitrogen": 0.3}, "what": "one periodic stack of amorphous Lu₀.₉Hf₀.₁O₀.₉₄N₀.₄ and 4H-SiC(0001), with two interfaces", "formula": "Hf4Lu38C120H24N20O47Si120", "method": "Quenched from the melt with the learned potential PET-MAD, and partly relaxed in r²SCAN with the channel's inner planes held. The barriers use this stack's line-up, HSE06 edges for the channel, and dielectric-dependent PBE0 edges for the vibrating glass. The channel is two mirrored halves, whose backs are capped with hydrogen and face each other across a gap.", "check_against_measurements": {"summary": "Barriers for holes were compared with 18 photoemission values from three groups, mostly of simple oxides on GaN. A change of insulator within one group's values was 0.63 eV off, against 1.03 eV for predicting no change, but among the metal oxides alone it was hardly better than predicting no change. Barriers for electrons failed the same check (1.6 eV off, no better than no change), and oxynitrides, the interface's own dipole and the other properties are unchecked.", "properties": {"barrier for holes": {"bar": "missed, with an error in a change of 0.63 eV, where 0.5 was allowed and predicting no change gives 1.03", "least_change_taken_as_resolved": "0.65 eV"}}, "failed": {"barrier for electrons": "an error in a change of 1.63 eV, against a bar of 0.50 and 1.60 for predicting no change"}}, "known_limit": "Against 12 measured cases on GaN and SiC, ten of this method's conduction edges were within about 0.8 eV, as often high as low. MgO's was about 3 eV too low, and that of an oxide of Al and Ti 1.5 eV too high. So a change in the barrier for electrons between insulators was no better than predicting none.", "caveats": ["By our own rule, a cell is partly crystallised if its cations' strongest Bragg peak is over half a perfect crystal's. Glassy ones have 0.15 to 0.4 of it, and some lie between.", "The hybrid's gaps of these glasses can miss those of real films by about 2 eV either way. Silica's is 9.9 eV against a measured 8.9 (Afanas'ev and Stesmans, 2000), and MgO's barriers on GaN are 2.3 eV for holes and 0.1 for electrons, against a measured 1.2 and 2.8 (Supardan and colleagues, 2019)."], "quench_ps": 13.8, "partly_crystallised": false, "strongest_bragg_peak_of_the_cations": 0.32, "barriers_ev": {"electrons": -0.892, "holes": 1.495}, "r2scan_gap_at_one_k_point_ev": 1.421, "largest_force_left_ev_angstrom": 0.661, "structure_from_learned_potential": {"lattice_angstrom": [[9.228, 5.328, 0.0], [-9.228, 5.328, 0.0], [0.0, 0.0, 46.935]], "sites_fractional": [["Si", 0.0008, 0.5019, 0.5846], ["Si", 0.164, 0.8294, 0.5823], ["Si", 0.007, 0.0019, 0.5849], ["Si", 0.1703, 0.3356, 0.5857], ["Si", 0.3454, 0.6703, 0.584], ["Si", 0.3364, 0.1692, 0.5823], ["Si", 0.5016, 0.4986, 0.5818], ["Si", 0.6697, 0.8428, 0.5824], ["Si", 0.495, 0.0012, 0.5848], ["Si", 0.6686, 0.3347, 0.5856], ["Si", 0.8279, 0.6713, 0.585], ["Si", 0.8326, 0.1671, 0.5869], ["C", 0.1714, 0.6653, 0.5711], ["C", 0.3303, 0.9991, 0.57], ["C", 0.1688, 0.1691, 0.5705], ["C", 0.335, 0.5, 0.5701], ["C", 0.5022, 0.8392, 0.5698], ["C", 0.5037, 0.3337, 0.5697], ["C", 0.6651, 0.6709, 0.5701], ["C", 0.8405, 0.0052, 0.5713], ["C", 0.6664, 0.1666, 0.5716], ["C", 0.8346, 0.5049, 0.5717], ["C", 0.9979, 0.8328, 0.5705], ["C", 0.0002, 0.3342, 0.5721], ["Si", 0.1675, 0.6658, 0.5305], ["Si", 0.333, 0.9999, 0.53], ["Si", 0.1665, 0.1671, 0.5304], ["Si", 0.333, 0.4997, 0.5302], ["Si", 0.5002, 0.8345, 0.53], ["Si", 0.5009, 0.3331, 0.5299], ["Si", 0.6667, 0.6676, 0.53], ["Si", 0.8351, 0.0016, 0.5307], ["Si", 0.6668, 0.1666, 0.5311], ["Si", 0.8335, 0.5008, 0.531], ["Si", 0.9991, 0.8332, 0.5303], ["Si", 0.9996, 0.3332, 0.5312], ["C", 0.1667, 0.5, 0.5169], ["C", 0.3333, 0.8333, 0.5169], ["C", 0.1667, 1.0, 0.5169], ["C", 0.3333, 0.3333, 0.5169], ["C", 0.5, 0.6667, 0.5169], ["C", 0.5, 0.1667, 0.5169], ["C", 0.6667, 0.5, 0.5169], ["C", 0.8333, 0.8333, 0.5169], ["C", 0.6667, 1.0, 0.5169], ["C", 0.8333, 0.3333, 0.5169], ["C", 0.0, 0.6667, 0.5169], ["C", 0.0, 0.1667, 0.5169], ["Si", 0.1667, 0.5, 0.4766], ["Si", 0.3333, 0.8333, 0.4766], ["Si", 0.1667, 1.0, 0.4766], ["Si", 0.3333, 0.3333, 0.4766], ["Si", 0.5, 0.6667, 0.4766], ["Si", 0.5, 0.1667, 0.4766], ["Si", 0.6667, 0.5, 0.4766], ["Si", 0.8333, 0.8333, 0.4766], ["Si", 0.6667, 1.0, 0.4766], ["Si", 0.8333, 0.3333, 0.4766], ["Si", 0.0, 0.6667, 0.4766], ["Si", 0.0, 0.1667, 0.4766], ["C", 0.1667, 0.6667, 0.4632], ["C", 0.3333, 0.0, 0.4632], ["C", 0.1667, 0.1667, 0.4632], ["C", 0.3333, 0.5, 0.4632], ["C", 0.5, 0.8333, 0.4632], ["C", 0.5, 0.3333, 0.4632], ["C", 0.6667, 0.6667, 0.4632], ["C", 0.8333, 0.0, 0.4632], ["C", 0.6667, 0.1667, 0.4632], ["C", 0.8333, 0.5, 0.4632], ["C", 0.0, 0.8333, 0.4632], ["C", 0.0, 0.3333, 0.4632], ["Si", 0.1667, 0.6667, 0.4229], ["Si", 0.3333, 0.0, 0.4229], ["Si", 0.1667, 0.1667, 0.4229], ["Si", 0.3333, 0.5, 0.4229], ["Si", 0.5, 0.8333, 0.4229], ["Si", 0.5, 0.3333, 0.4229], ["Si", 0.6667, 0.6667, 0.4229], ["Si", 0.8333, 0.0, 0.4229], ["Si", 0.6667, 0.1667, 0.4229], ["Si", 0.8333, 0.5, 0.4229], ["Si", 0.0, 0.8333, 0.4229], ["Si", 0.0, 0.3333, 0.4229], ["C", 1.0, 0.5, 0.4096], ["C", 0.1667, 0.8333, 0.4096], ["C", 0.0, 0.0, 0.4096], ["C", 0.1667, 0.3333, 0.4096], ["C", 0.3333, 0.6667, 0.4096], ["C", 0.3333, 0.1667, 0.4096], ["C", 0.5, 0.5, 0.4096], ["C", 0.6667, 0.8333, 0.4096], ["C", 0.5, 1.0, 0.4096], ["C", 0.6667, 0.3333, 0.4096], ["C", 0.8333, 0.6667, 0.4096], ["C", 0.8333, 0.1667, 0.4096], ["Si", 1.0, 0.5, 0.3693], ["Si", 0.1667, 0.8333, 0.3693], ["Si", 0.0, 0.0, 0.3693], ["Si", 0.1667, 0.3333, 0.3693], ["Si", 0.3333, 0.6667, 0.3693], ["Si", 0.3333, 0.1667, 0.3693], ["Si", 0.5, 0.5, 0.3693], ["Si", 0.6667, 0.8333, 0.3693], ["Si", 0.5, 1.0, 0.3693], ["Si", 0.6667, 0.3333, 0.3693], ["Si", 0.8333, 0.6667, 0.3693], ["Si", 0.8333, 0.1667, 0.3693], ["C", 0.1667, 0.6667, 0.3559], ["C", 0.3333, 0.0, 0.3559], ["C", 0.1667, 0.1667, 0.3559], ["C", 0.3333, 0.5, 0.3559], ["C", 0.5, 0.8333, 0.3559], ["C", 0.5, 0.3333, 0.3559], ["C", 0.6667, 0.6667, 0.3559], ["C", 0.8333, 0.0, 0.3559], ["C", 0.6667, 0.1667, 0.3559], ["C", 0.8333, 0.5, 0.3559], ["C", 0.0, 0.8333, 0.3559], ["C", 0.0, 0.3333, 0.3559], ["H", 0.1667, 0.6667, 0.3331], ["H", 0.3333, 0.0, 0.3331], ["H", 0.1667, 0.1667, 0.3331], ["H", 0.3333, 0.5, 0.3331], ["H", 0.5, 0.8333, 0.3331], ["H", 0.5, 0.3333, 0.3331], ["H", 0.6667, 0.6667, 0.3331], ["H", 0.8333, 0.0, 0.3331], ["H", 0.6667, 0.1667, 0.3331], ["H", 0.8333, 0.5, 0.3331], ["H", 0.0, 0.8333, 0.3331], ["H", 0.0, 0.3333, 0.3331], ["Si", 0.9931, 0.4996, 0.9987], ["Si", 0.1621, 0.8344, 0.998], ["Si", 0.9954, 0.0021, 0.9998], ["Si", 0.167, 0.3372, 0.9991], ["Si", 0.3293, 0.6727, 0.9992], ["Si", 0.3282, 0.1625, 0.9966], ["Si", 0.4989, 0.5075, 0.0003], ["Si", 0.6665, 0.8349, 0.0029], ["Si", 0.5086, 0.003, 0.0014], ["Si", 0.6588, 0.3342, 0.0001], ["Si", 0.8291, 0.6668, 0.0005], ["Si", 0.8333, 0.1724, 0.9988], ["C", 0.1615, 0.6689, 0.0124], ["C", 0.333, 0.9992, 0.0116], ["C", 0.165, 0.1675, 0.012], ["C", 0.3314, 0.5052, 0.013], ["C", 0.4982, 0.8325, 0.0145], ["C", 0.4912, 0.3342, 0.0124], ["C", 0.6653, 0.6677, 0.0145], ["C", 0.832, 0.0037, 0.0138], ["C", 0.668, 0.1722, 0.0143], ["C", 0.8287, 0.5003, 0.0135], ["C", 0.9984, 0.836, 0.0127], ["C", 0.0009, 0.3369, 0.0128], ["Si", 0.1657, 0.6672, 0.053], ["Si", 0.3329, 0.9999, 0.0528], ["Si", 0.1667, 0.167, 0.0529], ["Si", 0.3327, 0.5008, 0.0534], ["Si", 0.4993, 0.8329, 0.0542], ["Si", 0.4977, 0.333, 0.053], ["Si", 0.6663, 0.6661, 0.0542], ["Si", 0.8336, 0.0013, 0.0538], ["Si", 0.6675, 0.1681, 0.0538], ["Si", 0.8327, 0.4997, 0.0535], ["Si", 0.0003, 0.8338, 0.0533], ["Si", 0.0002, 0.3341, 0.0531], ["C", 0.1667, 0.5, 0.0669], ["C", 0.3333, 0.8333, 0.0669], ["C", 0.1667, 1.0, 0.0669], ["C", 0.3333, 0.3333, 0.0669], ["C", 0.5, 0.6667, 0.0669], ["C", 0.5, 0.1667, 0.0669], ["C", 0.6667, 0.5, 0.0669], ["C", 0.8333, 0.8333, 0.0669], ["C", 0.6667, 1.0, 0.0669], ["C", 0.8333, 0.3333, 0.0669], ["C", 0.0, 0.6667, 0.0669], ["C", 0.0, 0.1667, 0.0669], ["Si", 0.1667, 0.5, 0.1073], ["Si", 0.3333, 0.8333, 0.1073], ["Si", 0.1667, 1.0, 0.1073], ["Si", 0.3333, 0.3333, 0.1073], ["Si", 0.5, 0.6667, 0.1073], ["Si", 0.5, 0.1667, 0.1073], ["Si", 0.6667, 0.5, 0.1073], ["Si", 0.8333, 0.8333, 0.1073], ["Si", 0.6667, 1.0, 0.1073], ["Si", 0.8333, 0.3333, 0.1073], ["Si", 0.0, 0.6667, 0.1073], ["Si", 0.0, 0.1667, 0.1073], ["C", 0.1667, 0.6667, 0.1207], ["C", 0.3333, 0.0, 0.1207], ["C", 0.1667, 0.1667, 0.1207], ["C", 0.3333, 0.5, 0.1207], ["C", 0.5, 0.8333, 0.1207], ["C", 0.5, 0.3333, 0.1207], ["C", 0.6667, 0.6667, 0.1207], ["C", 0.8333, 0.0, 0.1207], ["C", 0.6667, 0.1667, 0.1207], ["C", 0.8333, 0.5, 0.1207], ["C", 0.0, 0.8333, 0.1207], ["C", 0.0, 0.3333, 0.1207], ["Si", 0.1667, 0.6667, 0.1609], ["Si", 0.3333, 0.0, 0.1609], ["Si", 0.1667, 0.1667, 0.1609], ["Si", 0.3333, 0.5, 0.1609], ["Si", 0.5, 0.8333, 0.1609], ["Si", 0.5, 0.3333, 0.1609], ["Si", 0.6667, 0.6667, 0.1609], ["Si", 0.8333, 0.0, 0.1609], ["Si", 0.6667, 0.1667, 0.1609], ["Si", 0.8333, 0.5, 0.1609], ["Si", 0.0, 0.8333, 0.1609], ["Si", 0.0, 0.3333, 0.1609], ["C", 1.0, 0.5, 0.1742], ["C", 0.1667, 0.8333, 0.1742], ["C", 0.0, 0.0, 0.1742], ["C", 0.1667, 0.3333, 0.1742], ["C", 0.3333, 0.6667, 0.1742], ["C", 0.3333, 0.1667, 0.1742], ["C", 0.5, 0.5, 0.1742], ["C", 0.6667, 0.8333, 0.1742], ["C", 0.5, 1.0, 0.1742], ["C", 0.6667, 0.3333, 0.1742], ["C", 0.8333, 0.6667, 0.1742], ["C", 0.8333, 0.1667, 0.1742], ["Si", 1.0, 0.5, 0.2146], ["Si", 0.1667, 0.8333, 0.2146], ["Si", 0.0, 0.0, 0.2146], ["Si", 0.1667, 0.3333, 0.2146], ["Si", 0.3333, 0.6667, 0.2146], ["Si", 0.3333, 0.1667, 0.2146], ["Si", 0.5, 0.5, 0.2146], ["Si", 0.6667, 0.8333, 0.2146], ["Si", 0.5, 1.0, 0.2146], ["Si", 0.6667, 0.3333, 0.2146], ["Si", 0.8333, 0.6667, 0.2146], ["Si", 0.8333, 0.1667, 0.2146], ["C", 0.1667, 0.6667, 0.228], ["C", 0.3333, 0.0, 0.228], ["C", 0.1667, 0.1667, 0.228], ["C", 0.3333, 0.5, 0.228], ["C", 0.5, 0.8333, 0.228], ["C", 0.5, 0.3333, 0.228], ["C", 0.6667, 0.6667, 0.228], ["C", 0.8333, 0.0, 0.228], ["C", 0.6667, 0.1667, 0.228], ["C", 0.8333, 0.5, 0.228], ["C", 0.0, 0.8333, 0.228], ["C", 0.0, 0.3333, 0.228], ["H", 0.1667, 0.6667, 0.2508], ["H", 0.3333, 0.0, 0.2508], ["H", 0.1667, 0.1667, 0.2508], ["H", 0.3333, 0.5, 0.2508], ["H", 0.5, 0.8333, 0.2508], ["H", 0.5, 0.3333, 0.2508], ["H", 0.6667, 0.6667, 0.2508], ["H", 0.8333, 0.0, 0.2508], ["H", 0.6667, 0.1667, 0.2508], ["H", 0.8333, 0.5, 0.2508], ["H", 0.0, 0.8333, 0.2508], ["H", 0.0, 0.3333, 0.2508], ["Lu", 0.2112, 0.9937, 0.6431], ["Lu", 0.8101, 0.0007, 0.9411], ["O", 0.5036, 0.5329, 0.9645], ["Lu", 0.2, 0.5396, 0.6462], ["O", 0.2047, 0.5472, 0.7227], ["O", 0.6692, 0.8583, 0.6173], ["O", 0.2269, 0.1625, 0.6734], ["O", 0.1515, 0.8364, 0.9613], ["O", 0.1712, 0.695, 0.6688], ["O", 0.5271, 0.5457, 0.7323], ["Lu", 0.7122, 0.5972, 0.8926], ["Lu", 0.7411, 0.0586, 0.7134], ["O", 0.6837, 0.1865, 0.745], ["O", 0.3765, 0.6729, 0.6185], ["Lu", 0.5936, 0.6851, 0.7695], ["O", 0.4982, 0.0547, 0.8519], ["Hf", 0.1718, 0.5733, 0.8246], ["Lu", 0.97, 0.6715, 0.6465], ["O", 0.3427, 0.1723, 0.6174], ["N", 0.1896, 0.8346, 0.7415], ["O", 0.0859, 0.497, 0.7873], ["N", 0.909, 0.8875, 0.74], ["Lu", 0.8814, 0.3532, 0.7654], ["O", 0.0028, 0.5098, 0.6205], ["Lu", 0.003, 0.1623, 0.6468], ["Lu", 0.1153, 0.8072, 0.8779], ["N", 0.4493, 0.4744, 0.7916], ["O", 0.4071, 0.124, 0.7839], ["N", 0.785, 0.7212, 0.7984], ["Lu", 0.8213, 0.3371, 0.65], ["N", 0.0429, 0.111, 0.8018], ["O", 0.3881, 0.2936, 0.8468], ["Lu", 0.2612, 0.692, 0.7603], ["N", 0.3158, 0.143, 0.9593], ["O", 0.358, 0.5395, 0.9153], ["Lu", 0.6294, 0.5318, 0.8248], ["O", 0.1609, 0.2085, 0.9059], ["N", 0.9479, 0.7978, 0.9054], ["Lu", 0.9285, 0.9182, 0.8269], ["O", 0.1342, 0.9275, 0.839], ["Hf", 0.4976, 0.7051, 0.9413], ["O", 0.7462, 0.49, 0.8585], ["Lu", 0.2012, 0.0355, 0.7133], ["O", 0.3074, 0.7701, 0.8072], ["Lu", 0.1158, 0.0151, 0.9295], ["Lu", 0.3751, 0.4593, 0.8743], ["Lu", 0.4583, 0.0288, 0.7497], ["O", 0.8436, 0.009, 0.858], ["O", 0.5777, 0.6202, 0.8602], ["Lu", 0.3653, 0.3468, 0.9393], ["O", 0.6692, 0.8288, 0.9676], ["O", 0.8055, 0.488, 0.9149], ["Hf", 0.9629, 0.6564, 0.939], ["O", 0.9441, 0.223, 0.7409], ["N", 0.9851, 0.5033, 0.9624], ["Lu", 0.5874, 0.6779, 0.642], ["O", 0.8113, 0.6827, 0.62], ["O", 0.0305, 0.0055, 0.6204], ["O", 0.3834, 0.5272, 0.6697], ["N", 0.6894, 0.1681, 0.6825], ["N", 0.1984, 0.2076, 0.7394], ["Lu", 0.9099, 0.4591, 0.8786], ["Lu", 0.4198, 0.3308, 0.7535], ["Lu", 0.4461, 0.1842, 0.8802], ["O", 0.1857, 0.3494, 0.9639], ["Lu", 0.2551, 0.3015, 0.8143], ["O", 0.4405, 0.183, 0.722], ["O", 0.0539, 0.6194, 0.8482], ["O", 0.4991, 0.3908, 0.9019], ["Lu", 0.0509, 0.6276, 0.7069], ["O", 0.983, 0.9988, 0.9644], ["Lu", 0.689, 0.3409, 0.7102], ["O", 0.9375, 0.0782, 0.6918], ["Hf", 0.0085, 0.0895, 0.7598], ["O", 0.4742, 0.9937, 0.6194], ["Lu", 0.6288, 0.9988, 0.6471], ["N", 0.1812, 0.338, 0.6222], ["O", 0.5094, 0.4918, 0.6166], ["Lu", 0.3558, 0.3393, 0.6451], ["N", 0.8651, 0.245, 0.893], ["Lu", 0.1534, 0.5003, 0.9377], ["O", 0.0955, 0.6227, 0.9064], ["N", 0.3294, 0.6856, 0.962], ["Lu", 0.0205, 0.2064, 0.8725], ["Lu", 0.6641, 0.0376, 0.879], ["O", 0.6382, 0.3299, 0.9661], ["O", 0.1485, 0.8167, 0.6169], ["Lu", 0.4546, 0.6692, 0.7077], ["Lu", 0.7536, 0.284, 0.9372], ["O", 0.828, 0.6714, 0.9658], ["O", 0.0479, 0.8637, 0.6781], ["N", 0.8735, 0.5176, 0.7428], ["N", 0.1834, 0.4101, 0.8463], ["Lu", 0.9412, 0.7304, 0.7636], ["O", 0.5354, 0.0008, 0.9676], ["N", 0.8381, 0.1766, 0.963], ["N", 0.4934, 0.8172, 0.7471], ["N", 0.8434, 0.5151, 0.6798], ["Lu", 0.3861, 0.9954, 0.9409], ["Lu", 0.8556, 0.852, 0.6954], ["O", 0.6754, 0.3391, 0.6199], ["O", 0.5647, 0.13, 0.9107], ["O", 0.0348, 0.3572, 0.6714], ["O", 0.6137, 0.8753, 0.913], ["Lu", 0.1181, 0.3203, 0.7095], ["Lu", 0.3376, 0.9814, 0.8191], ["N", 0.6416, 0.8302, 0.6811], ["O", 0.2704, 0.9936, 0.9011], ["N", 0.8264, 0.1591, 0.6237]]}, "structure_after_r2scan": {"lattice_angstrom": [[9.228, 5.328, 0.0], [-9.228, 5.328, 0.0], [0.0, 0.0, 46.935]], "sites_fractional": [["Si", 0.0009, 0.5012, 0.5848], ["Si", 0.165, 0.831, 0.5831], ["Si", 0.0038, 0.0019, 0.5844], ["Si", 0.1695, 0.3358, 0.5855], ["Si", 0.3404, 0.6713, 0.5835], ["Si", 0.3361, 0.1688, 0.582], ["Si", 0.501, 0.5006, 0.5812], ["Si", 0.6667, 0.8374, 0.5825], ["Si", 0.4964, 0.0016, 0.5841], ["Si", 0.6656, 0.334, 0.5848], ["Si", 0.8303, 0.6697, 0.5851], ["Si", 0.8301, 0.1651, 0.5862], ["C", 0.1682, 0.6661, 0.571], ["C", 0.3305, 0.9991, 0.5701], ["C", 0.1677, 0.1686, 0.5707], ["C", 0.3338, 0.5011, 0.5701], ["C", 0.502, 0.8382, 0.5697], ["C", 0.5019, 0.3343, 0.5695], ["C", 0.6673, 0.67, 0.5701], ["C", 0.8367, 0.0023, 0.5713], ["C", 0.666, 0.1675, 0.5711], ["C", 0.8343, 0.5034, 0.572], ["C", 0.9985, 0.8333, 0.571], ["C", 0.9993, 0.3335, 0.5722], ["Si", 0.1667, 0.6661, 0.5305], ["Si", 0.3329, 0.9996, 0.53], ["Si", 0.1664, 0.1671, 0.5304], ["Si", 0.3327, 0.4997, 0.5302], ["Si", 0.5004, 0.8344, 0.53], ["Si", 0.5004, 0.333, 0.5298], ["Si", 0.6672, 0.6675, 0.5299], ["Si", 0.8342, 0.0009, 0.5306], ["Si", 0.6668, 0.1667, 0.5308], ["Si", 0.8336, 0.5007, 0.5309], ["Si", 0.9993, 0.8332, 0.5305], ["Si", 0.9996, 0.3332, 0.5312], ["C", 0.1667, 0.5, 0.5169], ["C", 0.3333, 0.8333, 0.5169], ["C", 0.1667, 1.0, 0.5169], ["C", 0.3333, 0.3333, 0.5169], ["C", 0.5, 0.6667, 0.5169], ["C", 0.5, 0.1667, 0.5169], ["C", 0.6667, 0.5, 0.5169], ["C", 0.8333, 0.8333, 0.5169], ["C", 0.6667, 1.0, 0.5169], ["C", 0.8333, 0.3333, 0.5169], ["C", 0.0, 0.6667, 0.5169], ["C", 0.0, 0.1667, 0.5169], ["Si", 0.1667, 0.5, 0.4766], ["Si", 0.3333, 0.8333, 0.4766], ["Si", 0.1667, 1.0, 0.4766], ["Si", 0.3333, 0.3333, 0.4766], ["Si", 0.5, 0.6667, 0.4766], ["Si", 0.5, 0.1667, 0.4766], ["Si", 0.6667, 0.5, 0.4766], ["Si", 0.8333, 0.8333, 0.4766], ["Si", 0.6667, 1.0, 0.4766], ["Si", 0.8333, 0.3333, 0.4766], ["Si", 0.0, 0.6667, 0.4766], ["Si", 0.0, 0.1667, 0.4766], ["C", 0.1667, 0.6667, 0.4632], ["C", 0.3333, 0.0, 0.4632], ["C", 0.1667, 0.1667, 0.4632], ["C", 0.3333, 0.5, 0.4632], ["C", 0.5, 0.8333, 0.4632], ["C", 0.5, 0.3333, 0.4632], ["C", 0.6667, 0.6667, 0.4632], ["C", 0.8333, 0.0, 0.4632], ["C", 0.6667, 0.1667, 0.4632], ["C", 0.8333, 0.5, 0.4632], ["C", 0.0, 0.8333, 0.4632], ["C", 0.0, 0.3333, 0.4632], ["Si", 0.1667, 0.6667, 0.4229], ["Si", 0.3333, 0.0, 0.4229], ["Si", 0.1667, 0.1667, 0.4229], ["Si", 0.3333, 0.5, 0.4229], ["Si", 0.5, 0.8333, 0.4229], ["Si", 0.5, 0.3333, 0.4229], ["Si", 0.6667, 0.6667, 0.4229], ["Si", 0.8333, 0.0, 0.4229], ["Si", 0.6667, 0.1667, 0.4229], ["Si", 0.8333, 0.5, 0.4229], ["Si", 0.0, 0.8333, 0.4229], ["Si", 0.0, 0.3333, 0.4229], ["C", 1.0, 0.5, 0.4096], ["C", 0.1667, 0.8333, 0.4096], ["C", 0.0, 0.0, 0.4096], ["C", 0.1667, 0.3333, 0.4096], ["C", 0.3333, 0.6667, 0.4096], ["C", 0.3333, 0.1667, 0.4096], ["C", 0.5, 0.5, 0.4096], ["C", 0.6667, 0.8333, 0.4096], ["C", 0.5, 1.0, 0.4096], ["C", 0.6667, 0.3333, 0.4096], ["C", 0.8333, 0.6667, 0.4096], ["C", 0.8333, 0.1667, 0.4096], ["Si", 1.0, 0.5, 0.3693], ["Si", 0.1667, 0.8333, 0.3693], ["Si", 0.0, 0.0, 0.3693], ["Si", 0.1667, 0.3333, 0.3693], ["Si", 0.3333, 0.6667, 0.3693], ["Si", 0.3333, 0.1667, 0.3693], ["Si", 0.5, 0.5, 0.3693], ["Si", 0.6667, 0.8333, 0.3693], ["Si", 0.5, 1.0, 0.3693], ["Si", 0.6667, 0.3333, 0.3693], ["Si", 0.8333, 0.6667, 0.3693], ["Si", 0.8333, 0.1667, 0.3693], ["C", 0.1667, 0.6667, 0.3559], ["C", 0.3333, 0.0, 0.3559], ["C", 0.1667, 0.1667, 0.3559], ["C", 0.3333, 0.5, 0.3559], ["C", 0.5, 0.8333, 0.3559], ["C", 0.5, 0.3333, 0.3559], ["C", 0.6667, 0.6667, 0.3559], ["C", 0.8333, 0.0, 0.3559], ["C", 0.6667, 0.1667, 0.3559], ["C", 0.8333, 0.5, 0.3559], ["C", 0.0, 0.8333, 0.3559], ["C", 0.0, 0.3333, 0.3559], ["H", 0.1667, 0.6667, 0.3331], ["H", 0.3333, 0.0, 0.3331], ["H", 0.1667, 0.1667, 0.3331], ["H", 0.3333, 0.5, 0.3331], ["H", 0.5, 0.8333, 0.3331], ["H", 0.5, 0.3333, 0.3331], ["H", 0.6667, 0.6667, 0.3331], ["H", 0.8333, 0.0, 0.3331], ["H", 0.6667, 0.1667, 0.3331], ["H", 0.8333, 0.5, 0.3331], ["H", 0.0, 0.8333, 0.3331], ["H", 0.0, 0.3333, 0.3331], ["Si", 0.9976, 0.4963, 0.9996], ["Si", 0.1607, 0.8287, 0.9986], ["Si", 0.996, 0.9992, 0.9997], ["Si", 0.1703, 0.3322, 0.9995], ["Si", 0.3338, 0.673, 0.9987], ["Si", 0.3261, 0.1529, 0.9972], ["Si", 0.5018, 0.5052, 0.0017], ["Si", 0.6688, 0.8346, 0.0024], ["Si", 0.5089, 0.007, 0.0014], ["Si", 0.6603, 0.336, 0.0004], ["Si", 0.8311, 0.6645, 0.0007], ["Si", 0.8347, 0.1698, 0.999], ["C", 0.1652, 0.6668, 0.0125], ["C", 0.3321, 0.9938, 0.0123], ["C", 0.1655, 0.1631, 0.0123], ["C", 0.3336, 0.5045, 0.0128], ["C", 0.5012, 0.8351, 0.0135], ["C", 0.4911, 0.3306, 0.0127], ["C", 0.668, 0.6678, 0.0146], ["C", 0.8333, 0.0017, 0.0138], ["C", 0.6699, 0.1733, 0.0142], ["C", 0.8314, 0.499, 0.0137], ["C", 0.9989, 0.8337, 0.0127], ["C", 0.0033, 0.3329, 0.013], ["Si", 0.1667, 0.6669, 0.0532], ["Si", 0.3326, 0.9986, 0.0532], ["Si", 0.1665, 0.166, 0.0531], ["Si", 0.3328, 0.501, 0.0534], ["Si", 0.4996, 0.8332, 0.0538], ["Si", 0.4973, 0.332, 0.0533], ["Si", 0.6671, 0.6666, 0.0543], ["Si", 0.8337, 0.0008, 0.0538], ["Si", 0.6679, 0.1684, 0.0538], ["Si", 0.833, 0.4993, 0.0536], ["Si", 0.0002, 0.8334, 0.0534], ["Si", 0.0004, 0.333, 0.0532], ["C", 0.1667, 0.5, 0.0669], ["C", 0.3333, 0.8333, 0.0669], ["C", 0.1667, 1.0, 0.0669], ["C", 0.3333, 0.3333, 0.0669], ["C", 0.5, 0.6667, 0.0669], ["C", 0.5, 0.1667, 0.0669], ["C", 0.6667, 0.5, 0.0669], ["C", 0.8333, 0.8333, 0.0669], ["C", 0.6667, 1.0, 0.0669], ["C", 0.8333, 0.3333, 0.0669], ["C", 0.0, 0.6667, 0.0669], ["C", 0.0, 0.1667, 0.0669], ["Si", 0.1667, 0.5, 0.1073], ["Si", 0.3333, 0.8333, 0.1073], ["Si", 0.1667, 1.0, 0.1073], ["Si", 0.3333, 0.3333, 0.1073], ["Si", 0.5, 0.6667, 0.1073], ["Si", 0.5, 0.1667, 0.1073], ["Si", 0.6667, 0.5, 0.1073], ["Si", 0.8333, 0.8333, 0.1073], ["Si", 0.6667, 1.0, 0.1073], ["Si", 0.8333, 0.3333, 0.1073], ["Si", 0.0, 0.6667, 0.1073], ["Si", 0.0, 0.1667, 0.1073], ["C", 0.1667, 0.6667, 0.1207], ["C", 0.3333, 0.0, 0.1207], ["C", 0.1667, 0.1667, 0.1207], ["C", 0.3333, 0.5, 0.1207], ["C", 0.5, 0.8333, 0.1207], ["C", 0.5, 0.3333, 0.1207], ["C", 0.6667, 0.6667, 0.1207], ["C", 0.8333, 0.0, 0.1207], ["C", 0.6667, 0.1667, 0.1207], ["C", 0.8333, 0.5, 0.1207], ["C", 0.0, 0.8333, 0.1207], ["C", 0.0, 0.3333, 0.1207], ["Si", 0.1667, 0.6667, 0.1609], ["Si", 0.3333, 0.0, 0.1609], ["Si", 0.1667, 0.1667, 0.1609], ["Si", 0.3333, 0.5, 0.1609], ["Si", 0.5, 0.8333, 0.1609], ["Si", 0.5, 0.3333, 0.1609], ["Si", 0.6667, 0.6667, 0.1609], ["Si", 0.8333, 0.0, 0.1609], ["Si", 0.6667, 0.1667, 0.1609], ["Si", 0.8333, 0.5, 0.1609], ["Si", 0.0, 0.8333, 0.1609], ["Si", 0.0, 0.3333, 0.1609], ["C", 1.0, 0.5, 0.1742], ["C", 0.1667, 0.8333, 0.1742], ["C", 0.0, 0.0, 0.1742], ["C", 0.1667, 0.3333, 0.1742], ["C", 0.3333, 0.6667, 0.1742], ["C", 0.3333, 0.1667, 0.1742], ["C", 0.5, 0.5, 0.1742], ["C", 0.6667, 0.8333, 0.1742], ["C", 0.5, 1.0, 0.1742], ["C", 0.6667, 0.3333, 0.1742], ["C", 0.8333, 0.6667, 0.1742], ["C", 0.8333, 0.1667, 0.1742], ["Si", 1.0, 0.5, 0.2146], ["Si", 0.1667, 0.8333, 0.2146], ["Si", 0.0, 0.0, 0.2146], ["Si", 0.1667, 0.3333, 0.2146], ["Si", 0.3333, 0.6667, 0.2146], ["Si", 0.3333, 0.1667, 0.2146], ["Si", 0.5, 0.5, 0.2146], ["Si", 0.6667, 0.8333, 0.2146], ["Si", 0.5, 1.0, 0.2146], ["Si", 0.6667, 0.3333, 0.2146], ["Si", 0.8333, 0.6667, 0.2146], ["Si", 0.8333, 0.1667, 0.2146], ["C", 0.1667, 0.6667, 0.228], ["C", 0.3333, 0.0, 0.228], ["C", 0.1667, 0.1667, 0.228], ["C", 0.3333, 0.5, 0.228], ["C", 0.5, 0.8333, 0.228], ["C", 0.5, 0.3333, 0.228], ["C", 0.6667, 0.6667, 0.228], ["C", 0.8333, 0.0, 0.228], ["C", 0.6667, 0.1667, 0.228], ["C", 0.8333, 0.5, 0.228], ["C", 0.0, 0.8333, 0.228], ["C", 0.0, 0.3333, 0.228], ["H", 0.1667, 0.6667, 0.2508], ["H", 0.3333, 0.0, 0.2508], ["H", 0.1667, 0.1667, 0.2508], ["H", 0.3333, 0.5, 0.2508], ["H", 0.5, 0.8333, 0.2508], ["H", 0.5, 0.3333, 0.2508], ["H", 0.6667, 0.6667, 0.2508], ["H", 0.8333, 0.0, 0.2508], ["H", 0.6667, 0.1667, 0.2508], ["H", 0.8333, 0.5, 0.2508], ["H", 0.0, 0.8333, 0.2508], ["H", 0.0, 0.3333, 0.2508], ["Lu", 0.1955, 0.0035, 0.6431], ["Lu", 0.8196, 0.0025, 0.9393], ["O", 0.5124, 0.5277, 0.9661], ["Lu", 0.2101, 0.5388, 0.6466], ["O", 0.2218, 0.5046, 0.7241], ["O", 0.6638, 0.8404, 0.618], ["O", 0.2184, 0.1816, 0.6739], ["O", 0.1457, 0.819, 0.9616], ["O", 0.1663, 0.6772, 0.6722], ["O", 0.5358, 0.4975, 0.7328], ["Lu", 0.7072, 0.5502, 0.8916], ["Lu", 0.7435, 0.0386, 0.7107], ["O", 0.6802, 0.1476, 0.745], ["O", 0.3581, 0.6788, 0.6178], ["Lu", 0.5855, 0.6301, 0.771], ["O", 0.4842, 0.0062, 0.8519], ["Hf", 0.1675, 0.5273, 0.8261], ["Lu", 0.9841, 0.6686, 0.6484], ["O", 0.3425, 0.1722, 0.6172], ["N", 0.1927, 0.7938, 0.7466], ["O", 0.0752, 0.4517, 0.7893], ["N", 0.9423, 0.8579, 0.7391], ["Lu", 0.8771, 0.3062, 0.7659], ["O", 0.0039, 0.5062, 0.6212], ["Lu", 0.9992, 0.1666, 0.647], ["Lu", 0.1012, 0.7628, 0.8784], ["N", 0.4405, 0.4222, 0.7921], ["O", 0.4147, 0.0857, 0.7852], ["N", 0.7799, 0.6676, 0.798], ["Lu", 0.8074, 0.3286, 0.6478], ["N", 0.0362, 0.0625, 0.802], ["O", 0.3897, 0.2504, 0.8466], ["Lu", 0.26, 0.6421, 0.7614], ["N", 0.3104, 0.1208, 0.9604], ["O", 0.3675, 0.5119, 0.9162], ["Lu", 0.6157, 0.4704, 0.8261], ["O", 0.1748, 0.1771, 0.9029], ["N", 0.9301, 0.7481, 0.9039], ["Lu", 0.9192, 0.8678, 0.8264], ["O", 0.1267, 0.8821, 0.8389], ["Hf", 0.5083, 0.6852, 0.941], ["O", 0.7429, 0.4361, 0.8586], ["Lu", 0.1917, 0.9679, 0.7187], ["O", 0.3071, 0.7223, 0.8094], ["Lu", 0.127, 0.9962, 0.9324], ["Lu", 0.3619, 0.4032, 0.8768], ["Lu", 0.4611, 0.9819, 0.7518], ["O", 0.8316, 0.9624, 0.8557], ["O", 0.5652, 0.5642, 0.86], ["Lu", 0.3903, 0.3311, 0.9428], ["O", 0.6706, 0.8299, 0.967], ["O", 0.7992, 0.4428, 0.9162], ["Hf", 0.9498, 0.624, 0.9397], ["O", 0.9475, 0.1883, 0.741], ["N", 0.0011, 0.4982, 0.9636], ["Lu", 0.628, 0.6723, 0.6438], ["O", 0.8203, 0.6785, 0.621], ["O", 0.0216, 0.008, 0.6205], ["O", 0.3991, 0.5292, 0.6685], ["N", 0.6904, 0.1546, 0.6815], ["N", 0.1989, 0.161, 0.7418], ["Lu", 0.9066, 0.4103, 0.8812], ["Lu", 0.419, 0.2772, 0.755], ["Lu", 0.4281, 0.1308, 0.8814], ["O", 0.1967, 0.3384, 0.9644], ["Lu", 0.2489, 0.2523, 0.815], ["O", 0.4299, 0.1246, 0.7232], ["O", 0.0488, 0.5698, 0.8498], ["O", 0.4971, 0.3426, 0.9032], ["Lu", 0.0416, 0.5448, 0.7051], ["O", 0.9826, 0.9927, 0.9641], ["Lu", 0.6839, 0.3168, 0.7105], ["O", 0.9397, 0.0621, 0.6914], ["Hf", 0.0062, 0.0513, 0.76], ["O", 0.483, 0.9979, 0.6187], ["Lu", 0.6238, 0.9833, 0.6455], ["N", 0.1781, 0.3381, 0.6224], ["O", 0.5103, 0.501, 0.616], ["Lu", 0.3588, 0.3425, 0.6436], ["N", 0.8591, 0.1905, 0.8942], ["Lu", 0.1588, 0.4833, 0.9387], ["O", 0.0928, 0.5905, 0.9071], ["N", 0.3431, 0.6917, 0.9601], ["Lu", 0.0134, 0.1551, 0.8716], ["Lu", 0.6566, 0.9936, 0.8776], ["O", 0.6373, 0.3394, 0.9661], ["O", 0.1522, 0.8244, 0.6182], ["Lu", 0.4679, 0.6358, 0.7093], ["Lu", 0.7044, 0.2317, 0.9392], ["O", 0.8301, 0.6623, 0.9659], ["O", 0.0625, 0.8659, 0.6782], ["N", 0.8732, 0.4679, 0.7418], ["N", 0.1765, 0.36, 0.847], ["Lu", 0.9441, 0.6822, 0.7627], ["O", 0.5319, 0.0254, 0.9668], ["N", 0.8338, 0.1672, 0.963], ["N", 0.4913, 0.7689, 0.75], ["N", 0.8371, 0.4997, 0.6797], ["Lu", 0.3655, 0.9106, 0.9402], ["Lu", 0.8682, 0.8381, 0.6962], ["O", 0.6655, 0.3371, 0.6193], ["O", 0.55, 0.0748, 0.9094], ["O", 0.0381, 0.36, 0.6763], ["O", 0.6136, 0.8451, 0.9122], ["Lu", 0.133, 0.2743, 0.7078], ["Lu", 0.3286, 0.9315, 0.8191], ["N", 0.6545, 0.8144, 0.6839], ["O", 0.2575, 0.9424, 0.9028], ["N", 0.8208, 0.153, 0.6231]]}, "definitions": "The barrier for holes is the channel's valence edge less the insulator's, and that for electrons is the insulator's conduction edge less the channel's. By our own rule, the glass's valence edge passes over one filled level for every 20 anions, which in oxides usually puts it 0.2 to 0.7 eV under the highest, and with nitrogen can put it further. Its conduction edge passes over up to as many empty levels that are spread over fewer than ten atoms.", "run_times": ["r²SCAN and HSE06 on the channel's crystal (8 atoms): 8 s on 16 vCPUs (Intel Xeon).", "melt, quench and vibrations of the glass with PET-MAD, 6 runs (101 atoms): 1,568 to 1,692 s each on 4 vCPUs (AMD EPYC).", "r²SCAN relaxation of the glass in the DFT code, 6 runs (101 atoms): 495 to 1,159 s each on 16 vCPUs (AMD EPYC, Intel Xeon).", "levels of the glass in the DFT code, once with HSE06 and twice with dielectric-dependent PBE0, 6 runs (101 atoms): 667 to 1,086 s each on 16 vCPUs (AMD EPYC, Intel Xeon).", "melt and quench of the insulator on the channel with PET-MAD, 10 runs (277 atoms): 819 to 1,585 s each on 16 vCPUs (AMD EPYC, Intel Xeon).", "r²SCAN relaxation of the stack in the DFT code, 10 runs (373 atoms): 244 to 989 s each on 16 vCPUs (AMD EPYC, Intel Xeon)."]}